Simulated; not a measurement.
{"formula": "SrMoO4", "space_group": "I4_1/a", "property": "a U for most anions' p and metals' d shells, and the gap", "method": {"name": "ACBN0, starting from the crystal as relaxed in r²SCAN", "program": "Octopus 16.4; Quantum ESPRESSO 7.5", "run_in": "PBEsol+U by ACBN0", "as_run": ["Octopus calculated a U, less its J, for each shell below, from its own orbitals and occupations by ACBN0, self-consistently in PBEsol, without spin or spin–orbit coupling and with no atom moved."], "by_quantity": ["band gap: PBEsol with ACBN0's U's"], "in_general": "ACBN0 gives most anions' p shells and most metals' filled or filling d shells a U, from their Hartree–Fock energy, self-consistently in PBEsol without spin–orbit coupling. Its orbitals aren't orthogonalised, which can change gaps by 1 eV. A magnet starts from its ground state's order, and its orbitals' states aren't searched. On 67 crystals, four magnetic, our tests missed measured gaps by 0.5 eV on average, and by up to 2.4. Octopus calculates the U's and the bands, and Quantum ESPRESSO checks the gap with the same U's. Our own scripts read the gaps from them."}, "notes": ["Octopus calculated a U, less its J, for each shell below, from its own orbitals and occupations by ACBN0, self-consistently in PBEsol, without spin or spin–orbit coupling and with no atom moved.", "Hubbard U: Mo 4d 0.97 and O 2p 7.68 eV. No other shell gets one. A state counts towards a U by its share on that shell, so the U is smaller, often by half, where the shell's band mixes with another.", "The band edges were sought on the k-mesh, and at the ground state's own edges and nearest valleys."], "values": {"band_gap_by_ACBN0_in_eV": 4.61, "mean_U_of_the_most_electronegative_anion's_p_shell_by_ACBN0_in_eV": 7.7}, "structure": {"origin_choice": 2, "cell": {"a": 5.411, "c": 11.987}, "sites": [["Sr", "4a", 0, 0.25, 0.125], ["Mo", "4b", 0, 0.25, 0.625], ["O", "16f", 0.138, 0.0137, 0.7065]], "relaxed_in": "r²SCAN", "starting_structure": "a measured one from the Crystallography Open Database"}, "notes_on_the_results": {"notes": ["Band gap: those U's give 4.61 eV (Quantum ESPRESSO, which checks it, gives 4.64 eV). It is direct. In plain PBEsol, on the same structure, the gap is 3.73 eV."]}, "run_times": {"this_calculation": ["Octopus, PBEsol ACBN0 self-consistent DFT+U ground state with a second run without U (12 atoms, 32 k-points, 42×32×42 real-space grid): 12 min on 16 vCPUs (AMD EPYC)."]}}